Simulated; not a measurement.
{"formula": "Sr7Mn4O15", "space_group": "P2_1/c", "property": "dielectric response", "method": {"name": "r²SCAN+U (U = 1.7 eV on Mn) finite displacements for the vibrations and the Born charges, by forces and Berry phases, and HSE06 perturbation theory for the electronic permittivity, at 0 K, in its magnetic order", "program": "dft", "known_error": "In our tests of this method on magnetic insulators in which HSE06 gave a value, most of them with a U, the electronic permittivity was typically 5% from the measured one (12 crystals, whose mean errors reached 10%), and the static one typically 7% (15, many measured at room temperature, whose mean errors reached 21%)."}, "notes": ["Perturbation theory here doesn't take r²SCAN with spin, so the electronic permittivity is HSE06's, on the same structure.", "The indices and the reflectance, at normal incidence, hold well below the gap and above the vibrations, and the polarisability is by Clausius and Mossotti's relation. A single permittivity is a mean over directions, and the single index and the reflectance follow from the mean electronic permittivity. The principal indices are listed lowest first, and the birefringence is their spread.", "Tensors have x along a and y in the plane of a and b, and a Born tensor is that of the atom at its site's listed position, with a row for each direction of the field. An element's sites are numbered in the structure's order.", "The listed frequencies are harmonic, at Γ and transverse, with each degenerate set given once. Stability away from Γ wasn't calculated.", "The remaining notes are on the crystal's structure and ground state.", "In our tests on oxides, the gap in r²SCAN with a U missed measured ones by 0.5 eV on average, and was about as often too wide as too narrow.", "r²SCAN+U can choose the wrong magnetic order, or give one to a crystal that really has none."], "structure": {"cell": {"a": 6.821, "b": 9.629, "c": 10.378, "beta": 91.85}, "sites": [["Sr", "2a", 0, 0, 0], ["Sr", "4e", 0.1493, 0.1497, 0.303], ["Sr", "4e", 0.3223, 0.0026, 0.6677], ["Sr", "4e", 0.4982, 0.6859, 0.4655], ["Mn", "4e", 0.0758, 0.666, 0.9259], ["Mn", "4e", 0.2784, 0.6693, 0.7212], ["O", "2c", 0, 0, 0.5], ["O", "4e", 0.007, 0.6008, 0.7537], ["O", "4e", 0.1629, 0.245, 0.5479], ["O", "4e", 0.1784, 0.6754, 0.3377], ["O", "4e", 0.1831, 0.7246, 0.083], ["O", "4e", 0.3372, 0.5818, 0.8842], ["O", "4e", 0.3396, 0.5185, 0.6237], ["O", "4e", 0.476, 0.2473, 0.7879]], "relaxed_in": "r²SCAN+U (U = 1.7 eV on Mn)", "starting_structure": "a calculated one from the Materials Project"}, "values": {"static_permittivity": 18.1, "electronic_permittivity": 4.4, "ionic_permittivity": 13.7, "refractive_index": 2.1, "principal_refractive_indices": [2.05, 2.05, 2.189], "birefringence": 0.14, "reflectance_below_the_gap": 0.126, "electronic_polarisability_Å3_per_formula_unit": 43.2, "static_permittivity_tensor": [[14.7, 0, 1.0], [0, 17.1, 0], [1.0, 0, 22.7]], "electronic_permittivity_tensor": [[4.34, 0, -0.25], [0, 4.2, 0], [-0.25, 0, 4.66]], "born_charges_e": [{"site": "Sr1", "mean": 2.74, "tensor": [[2.03, -0.51, 0.37], [-0.6, 3.19, 0.07], [0.51, 0.05, 3.01]]}, {"site": "Sr2", "mean": 2.5, "tensor": [[2.61, -0.14, -0.17], [-0.18, 2.61, -0.27], [-0.15, -0.29, 2.29]]}, {"site": "Sr3", "mean": 2.69, "tensor": [[3.08, 0.33, 0.25], [0.31, 2.84, 0], [0.31, 0.01, 2.16]]}, {"site": "Sr4", "mean": 2.6, "tensor": [[3.03, -0.28, -0.24], [-0.35, 2.15, -0.09], [-0.32, -0.09, 2.62]]}, {"site": "Mn1", "mean": 4.23, "tensor": [[3.65, 0.41, -0.63], [0.59, 3.91, -0.01], [-0.66, -0.2, 5.14]]}, {"site": "Mn2", "mean": 3.81, "tensor": [[3.46, -0.16, -0.45], [-0.03, 3.17, -0.5], [-0.6, -0.64, 4.8]]}, {"site": "O1", "mean": -2.63, "tensor": [[-1.52, 1.31, 0.65], [1.14, -4.09, -1.38], [0.59, -1.43, -2.27]]}, {"site": "O2", "mean": -2.23, "tensor": [[-2.29, -0.41, 0.11], [-0.55, -1.74, -0.26], [0.16, -0.31, -2.67]]}, {"site": "O3", "mean": -2.2, "tensor": [[-3.11, -0.59, 0.31], [-0.65, -1.86, 0.08], [0.28, 0.01, -1.64]]}, {"site": "O4", "mean": -2.26, "tensor": [[-1.78, 0.07, 0.4], [0.16, -2.67, -0.21], [0.62, -0.22, -2.34]]}, {"site": "O5", "mean": -2.55, "tensor": [[-1.5, -0.47, -0.69], [-0.65, -1.87, -1.37], [-1.01, -1.46, -4.26]]}, {"site": "O6", "mean": -2.25, "tensor": [[-2.45, 0.51, 0.05], [0.45, -1.74, 0.41], [0.18, 0.36, -2.56]]}, {"site": "O7", "mean": -2.18, "tensor": [[-1.7, 0.48, 0.4], [0.46, -2.65, -0.73], [0.43, -0.73, -2.2]]}, {"site": "O8", "mean": -2.21, "tensor": [[-3.25, 0.74, 0.15], [0.69, -1.69, -0.16], [0.19, -0.18, -1.7]]}], "infrared_active_frequencies_cm-1": [61, 71, 73, 79, 94, 94, 101, 103, 106, 109, 115, 122, 124, 128, 131, 138, 143, 148, 153, 159, 163, 166, 166, 175, 180, 183, 184, 188, 204, 208, 209, 223, 226, 228, 230, 256, 274, 289, 293, 300, 301, 309, 315, 324, 330, 341, 341, 351, 357, 363, 363, 380, 383, 414, 422, 432, 437, 445, 450, 452, 460, 460, 466, 473, 473, 484, 485, 515, 523, 539, 555, 595, 595, 616, 617, 639, 661, 695, 718, 780, 816], "permittivity_that_each_adds": [0.55, 0.0, 1.15, 0.11, 0.27, 0.0, 0.31, 0.0, 1.02, 0.33, 0.08, 0.03, 0.17, 0.37, 0.6, 0.33, 0.02, 0.01, 0.7, 0.03, 0.58, 0.04, 0.01, 0.1, 0.87, 0.19, 0.05, 0.39, 0.1, 0.11, 0.43, 0.04, 0.39, 0.0, 0.25, 0.1, 0.01, 0.02, 0.02, 0.03, 0.07, 0.0, 0.0, 0.0, 0.0, 0.01, 0.0, 0.01, 0.07, 0.01, 0.1, 1.24, 0.01, 0.03, 0.01, 0.0, 0.07, 0.27, 0.04, 0.03, 0.11, 0.21, 0.01, 0.03, 0.02, 0.17, 0.38, 0.02, 0.0, 0.02, 0.01, 0.21, 0.25, 0.11, 0.12, 0.01, 0.03, 0.07, 0.1, 0.06, 0.0], "other_optical_frequencies_cm-1": [66, 86, 86, 94, 98, 101, 116, 119, 125, 133, 133, 137, 140, 152, 156, 162, 167, 172, 178, 179, 183, 186, 201, 209, 212, 230, 239, 242, 244, 268, 275, 276, 284, 292, 309, 310, 321, 326, 330, 339, 349, 352, 362, 367, 383, 389, 413, 421, 423, 436, 442, 453, 453, 458, 462, 471, 477, 478, 503, 522, 532, 543, 564, 595, 598, 604, 607, 621, 676, 683, 732, 782], "highest_polar_longitudinal_frequency_cm-1": 822}, "ground_state": {"method": "r²SCAN+U", "program": "dft", "energy_above_hull_meV_per_atom": 0, "magnetic_order": "antiferromagnetic"}, "notes_on_the_results": {"notes": ["Of the 13.7 that the ions add to the mean permittivity, 1.24 comes from the vibration at 380 cm⁻¹ (kinetic energy 56% O and 43% Mn) and 1.15 from that at 73 cm⁻¹ (71% Sr and 20% O). The lowest vibration that adds 0.1 or more is at 61 cm⁻¹ (60% Sr and 38% O), and adds 0.55. The polar vibrations' mean frequency, weighted by what each adds and taken over inverse squares, is 130 cm⁻¹.", "The lowest optical vibration's kinetic energy is 60% Sr and 38% O, and the highest one's 92% O.", "The structure's symmetry forbids piezoelectricity.", "For comparison, the crystal was relaxed again and calculated wholly in PBEsol, with a U of 3.9 eV on Mn. Its volume there is 1.4% smaller. Its gap on the k-mesh is then 2.25 eV. That gives a mean electronic permittivity of 5.14 and a static one of 20.9, with the lowest vibration at 43 cm⁻¹. That relaxation, and any run in PBEsol with phonons or Berry phases, count in this record's times, but not in its values."]}, "run_times": {"this_property": ["r²SCAN+U finite-difference Γ-point phonons with their ground state (52 atoms, 24 k-points, spin-polarised): 1.8 h on 16 vCPUs (Intel Xeon).", "r²SCAN+U single point with Berry-phase polarisation, 79 runs (52 atoms, 45 k-points, spin-polarised): 56 s to 4.6 min each on 16 vCPUs, summing to 2.7 h.", "HSE06 single point (52 atoms, 12 k-points, spin-polarised): 2.6 min on 16 vCPUs (AMD EPYC).", "HSE06 DFPT permittivity and Born charges with their ground state (52 atoms, 12 k-points, further k-points of its own for the field's response, spin-polarised): 45 min on 32 vCPUs (Intel Xeon).", "PBEsol+U single point, 2 runs (52 atoms, spin-polarised): 24 s (16 k-points) and 91 s (60 k-points) on 16 vCPUs (Intel Xeon).", "PBEsol+U relaxation (52 atoms, 16 k-points, spin-polarised, 5 steps): 49 s on 16 vCPUs (Intel Xeon).", "PBEsol+U single point with band energies, 3 runs (52 atoms, 60 k-points, spin-polarised): from 89 s (bands at 15 k-points) to 3.1 min (bands at 48 k-points) on 16 vCPUs (Intel Xeon), summing to 6.8 min.", "PBEsol+U DFPT Γ-point phonons, permittivity and Born charges with their ground state (52 atoms, 24 k-points, further k-points of its own for the field's response, spin-polarised): 57 min on 16 vCPUs (Intel Xeon).", "Together these used 116 vCPU-hours."]}}